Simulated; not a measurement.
{"formula": "Na2CeYF8", "space_group": "I-4m2", "property": "effective masses", "method": {"name": "r²SCAN+U without spin–orbit coupling or phonons, as the bare bands' conductivity masses, averaged over each edge's carriers at 300 K", "program": "The DFT code and BoltzTraP2 26.3.1"}, "notes": ["A carrier's mass is the harmonic mean over directions.", "The distance to the next band is the least at one k-point, among the states within 0.1 eV of the edge.", "A density-of-states mass is that of one band with both spins which would hold as many carriers.", "The moments are held in their order, which a real crystal may have lost at 300 K. Another order, even of nearly the same energy, can halve or double a heavy mass.", "Values are capped at 50 mₑ. A heavier mass is only rough, and the interpolation's noise can make it far too light.", "These masses can depend strongly on the U, and with the same U two codes differed by a quarter in one of our tests. Real carriers in such a crystal may hop as small polarons, which are left out.", "Coordinates of k are in the reciprocal axes of the conventional cell.", "The remaining notes are on the crystal's structure and ground state.", "In our tests on UO₂, CeO₂ and CeF₃, the gap in r²SCAN+U was about 1 to 3 eV too narrow (against the measured gaps in Chen and Kaltsoyannis, J. Phys. Chem. C 126, 11426, 2022; Lukens et al., Chemical Science, 2023; and Itoh et al., Journal of Luminescence, 2009).", "r²SCAN+U can choose the wrong magnetic order, or give one to a crystal that really has none."], "caution": "Some of these results are doubtful; see the notes after them.", "structure": {"cell": {"a": 5.507, "c": 10.979}, "sites": [["Na", "2a", 0, 0, 0], ["Na", "2c", 0, 0.5, 0.25], ["Ce", "2b", 0, 0, 0.5], ["Y", "2d", 0, 0.5, 0.75], ["F", "16j", 0.2363, 0.2588, 0.6287]], "relaxed_in": "r²SCAN+U (U = 1 eV on Ce)", "starting_structure": "a calculated one from the Alexandria database"}, "values": {"electron_mass_mₑ": "over 50", "electron_masses_by_direction_mₑ": {"in the ab plane": "over 50", "along c": "over 50"}, "electron_density_of_states_mass_mₑ": 25, "effective_density_of_conduction_states_at_300_K_per_cm3": 3.2e+21, "conduction_bottom_at": "Γ", "distance_to_the_next_conduction_band_of_its_spin_eV": 0.01, "distance_to_the_conduction_bottom_of_the_other_spin_eV": 0.87, "hole_mass_mₑ": "over 50", "hole_masses_by_direction_mₑ": {"in the ab plane": "over 50", "along c": "over 50"}, "hole_density_of_states_mass_mₑ": 32, "effective_density_of_valence_states_at_300_K_per_cm3": 4.4e+21, "valence_top_at": "zone-boundary point k = (0.5, 0.5, 0.5)", "distance_to_the_next_valence_band_of_its_spin_eV": "over 3", "distance_to_the_valence_top_of_the_other_spin_eV": "over 3"}, "ground_state": {"method": "r²SCAN+U", "program": "dft", "energy_above_hull_meV_per_atom": 27, "magnetic_order": "ferromagnetic", "kind_of_order_is_decided_in_this_method": false}, "notes_on_the_results": {"notes": ["Electrons, whose edge lies at Γ: 290 mₑ in the ab plane and 160 along c, with a harmonic mean of 230. Their density-of-states mass, that of one band with both spins which would hold as many carriers as all their valleys do, is 25.4 mₑ. At the edge's own wavevector, the next band of its spin lies 0.06 eV higher. Among the states within 0.1 eV of the edge, that vertical distance falls to about 0.01 eV. The other spin's edge lies about 0.87 eV higher.", "Holes, whose edge lies at the zone-boundary point k = (0.5, 0.5, 0.5): 740 mₑ in the ab plane and 2100 along c, with a harmonic mean of 950. Their density-of-states mass, that of one band with both spins which would hold as many carriers as all their valleys do, is 31.5 mₑ. At the edge's own wavevector, the next band of its spin lies 4.80 eV lower. Among the states within 0.1 eV of the edge, that vertical distance falls to about 4.34 eV. The other spin's edge lies about 4.37 eV lower.", "HSE06 puts the conduction bottom at zone-boundary point k = (0.5, 0.5, 0), so the electrons' masses may differ from these.", "HSE06 puts the valence top at zone-boundary point k = (0.5, 0.5, 0), so the holes' masses may differ from these.", "The gap of these bands, 1.98 eV, is well under HSE06's, 4.19, so their edges may be other states than the real ones, or have other shapes.", "The conduction band may be cerium's 4f, which r²SCAN misplaces.", "The remaining notes are on the crystal's structure and ground state.", "The magnetic order is undecided, since the lowest states are too close to rank with confidence."], "on_the_method": {"known_error": "We have no test on magnets or on bands as narrow as its electrons' and holes', whose masses depend strongly on the functional and the U, and whose real carriers often hop as small polarons."}}, "run_times": {"this_property": ["r²SCAN+U single point with band energies, 4 runs (12 atoms, 256 k-points, spin-polarised): from 20 s (bands at 46 k-points) to 75 s (bands at 320 k-points) on 16 vCPUs (Intel Xeon), summing to 3.2 min.", "BoltzTraP2, band interpolation and Boltzmann transport (12 atoms, 4 bands, 46 irreducible k-points): 6 s on 4 vCPUs (AMD EPYC).", "Together these used 52 vCPU-minutes."]}}